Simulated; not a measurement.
{"formula": "Ni6RhIr", "space_group": "P-6m2", "property": "relaxed structure and formation energy", "method": {"name": "r²SCAN", "program": "dft", "known_error": "On magnetic metals in our tests, it missed measured formation enthalpies by 0.08 eV per atom and volumes by 2% on average. Its competing phases and elements may have used any of our builds. Put on one zero, their energies agreed within 0.13 meV per atom in nine of ten, but about one magnetic run in fifty ended in another state."}, "notes": ["A learned potential took the relaxation's first steps, and DFT finished it. No distortion of lower symmetry was looked for, except any that an order of spins or orbitals brings, so the crystal may be unstable against one.", "The values with spin–orbit coupling rest on a further run, with no atom moved and the spins started along c. All the others leave it out.", "The hull is built from a list of measured and predicted phases of these elements, in the same method. Most of those were relaxed by a learned potential and then loosely by DFT, which in a few left the potential's cell as it was.", "In our tests the cohesive energies of 22 transition metals missed by 0.4 eV per atom on average, and a compound carries its elements' errors in proportion.", "The states at the Fermi level are averaged over about 0.1 eV.", "A label such as Ni1 counts that element's sites, in the structure's order.", "The formation energy is relative to ferromagnetic fcc Ni, fcc Rh and fcc Ir.", "Our list of phases has no other structure of this formula, so none was compared.", "The magnetic orders were compared without spin–orbit coupling, which is strong on Rh and Ir, and can change which is lowest.", "r²SCAN can give a metal moments that are too large, or that the real one lacks, and can choose the wrong order."], "values": {"formation_energy_eV_per_atom": 0.027, "energy_above_hull_meV_per_atom": 35, "cohesive_energy_eV_per_atom": 5.03, "band_gap_eV": 0.0, "states_at_fermi_level_per_eV_per_atom": 1.36, "unenhanced_sommerfeld_coefficient_mJ_per_K2_per_mol_of_atoms": 3.2, "density_g_per_cm3": 11.62, "volume_Å3_per_atom": 11.56, "magnetic_order": "ferromagnetic", "kind_of_order_is_decided_in_this_method": true, "net_moment_μB_per_formula_unit": 6.89, "formation_energy_with_spin_orbit_eV_per_atom": 0.025, "band_gap_with_spin_orbit_eV": 0.0, "states_at_fermi_level_with_spin_orbit_per_eV_per_atom": 1.35, "dimensions_of_bonding": 3, "is_polar": false, "nearest_neighbours_Å": {"Ni–Ni": 2.49, "Ni–Ir": 2.54, "Ni–Rh": 2.54}, "neighbours": {"Ni1": "8 Ni (2 at 2.51, 4 at 2.52 and 2 at 2.58 Å), 2 Rh at 2.54 Å and 2 Ir at 2.55 Å [anticuboctahedron]", "Ni2": "8 Ni (2 at 2.49, 4 at 2.52 and 2 at 2.59 Å), 2 Ir at 2.54 Å and 2 Rh at 2.55 Å [anticuboctahedron]", "Rh": "12 Ni (6 at 2.54 and 6 at 2.55 Å) [anticuboctahedron]", "Ir": "12 Ni (6 at 2.54 and 6 at 2.55 Å) [anticuboctahedron]"}, "shortest_distances_of_other_pairs_Å": {"Rh–Ir": 3.59}, "lowest_mixture_of_other_formulas": [{"formula": "Ni", "share_of_atoms": 0.688}, {"formula": "Rh2Ir", "space_group": "Immm", "share_of_atoms": 0.188, "formation_energy_eV_per_atom": -0.025, "structure_is_from": "Alexandria"}, {"formula": "NiIr", "space_group": "I4_1/amd", "share_of_atoms": 0.125, "formation_energy_eV_per_atom": -0.021, "structure_is_from": "Alexandria"}], "energy_above_that_mixture_meV_per_atom": 35}, "structure": {"cell": {"a": 5.084, "c": 4.133}, "sites": [["Ni", "3j", 0.5022, 0.4978, 0], ["Ni", "3k", 0.8303, 0.1697, 0.5], ["Rh", "1a", 0, 0, 0], ["Ir", "1d", "1/3", "2/3", 0.5]], "relaxed_in": "r²SCAN", "before_relaxation": {"source": "a calculated one from the Alexandria database", "space_group": "P-6m2", "cell": {"a": 5.146, "c": 4.167}, "sites": [["Ni", "3j", 0.5015, 0.4985, 0], ["Ni", "3k", 0.8302, 0.1698, 0.5], ["Rh", "1a", 0, 0, 0], ["Ir", "1d", "1/3", "2/3", 0.5]]}}, "run_times": {"relaxation_and_ground_state": ["The learned potential PET-OMat, first guess at the structure, which DFT may not use (8 atoms): 12 s on 4 vCPUs (AMD EPYC).", "r²SCAN single point, 11 runs (8 atoms): from 11 s (441 k-points, light settings) to 60 s (1,200 k-points, spin-polarised) on 4 vCPUs (Intel Xeon), summing to 6.0 min.", "r²SCAN relaxation, 2 runs (8 atoms, spin-polarised): 12 s (576 k-points, 5 steps) and 30 s (1,200 k-points, 4 steps) on 16 vCPUs (Intel Xeon).", "r²SCAN relaxation (8 atoms, 576 k-points, 6 steps): 33 s on 4 vCPUs (Intel Xeon).", "r²SCAN single point, 2 runs (8 atoms, 441 k-points, spin-polarised, light settings): 4.2 to 4.7 min each on 4 vCPUs (Intel Xeon).", "r²SCAN single point with band energies (8 atoms, 1,200 k-points, bands at 209 k-points, spin-polarised): 23 s on 16 vCPUs (Intel Xeon).", "r²SCAN single point with density of states (8 atoms, 252 k-points, 2,016-point k-mesh for the density of states, spin-polarised): 45 s on 4 vCPUs (Intel Xeon).", "r²SCAN+SOC single point with density of states (8 atoms, 252 k-points, 2,016-point k-mesh for the density of states): 53 s on 16 vCPUs (Intel Xeon).", "Together these used 97 vCPU-minutes."]}}